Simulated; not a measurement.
{"formula": "RbNa(O2)2", "space_group": "P-1", "property": "refractive index and optical absorption", "method": {"name": "r²SCAN by independent particles, moved to HSE06's gap, without excitons, local fields, phonons or spin–orbit coupling", "program": "dft", "known_error": "We have no test on magnets, and in our tests on 54 other crystals with direct gaps over 1.2 eV, it missed the refractive index measured below the gap by 3% on average."}, "notes": ["The onsets share the error of HSE06's gap. We have no test on such magnets, and in our tests on 44 magnetic insulators of 3d metals HSE06 missed the measured gap by 0.7 eV on average.", "Coordinates of k are in the reciprocal axes of the conventional cell.", "The remaining notes are on the crystal's structure and ground state.", "Where the moments lie on non-metals, the gap in r²SCAN can be far narrower than a hybrid functional's.", "r²SCAN can choose the wrong magnetic order, or give one to a crystal that really has none."], "caution": "Some of these results are doubtful; see the notes after them.", "values": {"refractive_index_at_long_wavelengths": 1.58, "electronic_permittivity": 2.51, "refractive_index_at_589_nm": 1.86, "refractive_index_at_589_nm_by_polarisation": {"at 42° from a": 1.66, "at 30° from c": 1.73, "at 46° from b": 2.15}, "birefringence_at_long_wavelengths": 0.275, "birefringence_at_589_nm": 0.496, "abbe_number": null, "onset_of_direct_absorption_at_1_per_μm_eV": 2.2, "onset_above_band_gap_eV": 0.01, "onset_of_direct_absorption_at_10_per_μm_eV": 2.36, "direct_absorption_at_589_nm_per_μm": 0, "efficiency_of_an_ideal_solar_cell_0.5_μm_thick_by_direct_absorption_percent": 16.9}, "structure": {"cell": {"a": 4.361, "b": 6.748, "c": 7.326, "alpha": 101.63, "beta": 98.33, "gamma": 101.19}, "sites": [["Rb", "2i", 0.2411, 0.2463, 0.4564], ["Na", "2i", 0.1957, 0.7749, 0.0533], ["O", "2i", 0.1257, 0.5875, 0.2967], ["O", "2i", 0.2222, 0.0432, 0.8629], ["O", "2i", 0.2543, 0.4753, 0.1694], ["O", "2i", 0.375, 0.9898, 0.7222]], "relaxed_in": "r²SCAN", "starting_structure": "a calculated one from the Alexandria database"}, "ground_state": {"method": "r²SCAN", "program": "dft", "energy_above_hull_meV_per_atom": 37, "magnetic_order": "ferromagnetic", "kind_of_order_is_decided_in_this_method": false}, "notes_on_the_results": {"notes": ["Every transition is moved up by 1.68 eV, which makes the least direct gap 2.20 eV, as in HSE06. That is also its band gap, to within 0.02 eV.", "The transition across r²SCAN's least direct gap, at a point near k = (−0.06, 0.17, 0.22), is weak: its Kane energy 2|p|²/m is 0.02 eV, as a mean over polarisations. No transition at that point up to 3.0 eV higher has a mean Kane energy of 1 eV.", "The polarisations' onsets lie close together: their spread, from where one reaches 1 per μm to where all do, is 0.08 eV.", "Up to 9 eV, the mean ε₂, smoothed by 0.1 eV, has peaks of 2.3 at 2.7 eV and 3.4 at 7.3 eV.", "The mean index doesn't rise from 656 nm to 486, where it is 1.73 and 1.69, so it has no Abbe number.", "Sunlight (AM1.5G) offers 10.7 mA/cm² above the band gap of 2.19 eV, of which a film 500 nm thick on a mirror, with no reflection at its front, absorbs 9.7. With only the radiative loss of a perfect absorber with that gap, a film's efficiency would be 16.9%. That is as uncertain as the absorption near the edge.", "The shift exceeds the gap that it corrects, so the strength of the absorption near the edge is uncertain. Where that absorption is strong, the index is uncertain too, even at long wavelengths. In a magnet one shift for all transitions is crude, and those within an ion's own shell, which colour many such crystals, are missing. Local fields, which are strong in a molecule or a molecular ion, would lower the index most along its bonds, and can halve the birefringence.", "The remaining notes are on the crystal's structure and ground state.", "The crystal's relaxation began in space group C2/m with 6 atoms in the primitive cell, and didn't keep that symmetry.", "The magnetic order is undecided, since the lowest states are too close to rank with confidence.", "The gap depends on the order: in r²SCAN and on the same k-points, another state, with opposed spins and no net moment, has a gap that is 0.26 eV wider."]}, "run_times": {"this_property": ["HSE06 single point with band energies (12 atoms, 45 k-points, bands at 10 k-points, spin-polarised): 55 s on 16 vCPUs (Intel Xeon).", "r²SCAN single point with independent-particle optics (12 atoms, 200 k-points, 86 bands, k·p interpolation between the k-points, spin-polarised): 29 s on 16 vCPUs (AMD EPYC).", "r²SCAN single point with independent-particle optics (12 atoms, 200 k-points, 1 k-point for the optics, 17 empty bands, spin-polarised): 64 s on 16 vCPUs (Intel Xeon).", "Together these used 39 vCPU-minutes."]}}